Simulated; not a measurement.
{"formula": "Cu2S", "space_group": "R-3m", "property": "spin–orbit splittings at the band edges", "method": {"name": "r²SCAN with spin–orbit coupling", "program": "dft", "known_error": "In our tests on 11 semiconductors with no atom heavier than tellurium, r²SCAN's split-off energies were typically 5% under the measured ones (in Carrier and Wei, arXiv:cond-mat/0403409), while its gaps are usually too narrow, and its spin splittings have had only one test against measurement (Sakano et al., arXiv:1205.3005)."}, "notes": ["The bands, and so the gap, were made self-consistent with spin–orbit coupling, with no atom moved.", "The crystal has an inversion, which with time reversal keeps every level twofold, so no band's spins are split.", "Coordinates of k are in the reciprocal axes of the conventional cell.", "The remaining notes are on the crystal's structure and ground state.", "r²SCAN puts Cu's and Ag's filled d levels too high, so such a compound's gap is typically 0.6 to 1.1 eV too narrow, and can close."], "caution": "The crystal's structure or ground state is in some doubt; see the notes after the results.", "structure": {"cell": {"a": 7.014, "c": 8.463}, "sites": [["Cu", "3a", 0, 0, 0], ["Cu", "9d", 0.5, 0, 0.5], ["S", "6c", 0, 0, 0.2618]], "relaxed_in": "r²SCAN", "starting_structure": "a calculated one from the Alexandria database"}, "values": {"r²SCAN_gap_without_the_coupling_eV": 1.01, "r²SCAN_gap_with_the_coupling_eV": 1.0, "valence_top_at": "zone-boundary point k = (0.5, 0, 0.5)", "conduction_bottom_at": "Γ", "valence_spin_splitting_meV": 0, "valence_spin_splitting_coefficient_α_eV_Å": 0, "conduction_spin_splitting_meV": 0, "conduction_spin_splitting_coefficient_α_eV_Å": 0}, "measured": ["Measured on Cu2S (chalcocite, P21/c): band gap 1.2 eV (direct).", "Measured on Cu2S (P21/c): band gap 1.2 eV (indirect)."], "ground_state": {"method": "r²SCAN", "program": "dft", "energy_above_hull_meV_per_atom": 76, "magnetic_order": "none"}, "notes_on_the_results": {"notes": ["Without the coupling, neither edge is a threefold level that lies clear of the other bands, so no split-off energy is given.", "The remaining notes are on the crystal's structure and ground state.", "The crystal's relaxation began in space group C2/m with 6 atoms in the primitive cell, and ended within 0.03 Å of the higher symmetry of space group R-3m.", "Another structure of this formula, one from the Materials Project in space group P2_1/c, lies 57 meV per atom below the crystal.", "Another structure of this formula, one from the Materials Project in space group P4_32_12, lies 52 meV per atom below the crystal."]}, "run_times": {"this_property": ["r²SCAN+SOC single point with band energies (6 atoms, 80 k-points, with a search for the band edges over many further k-points): 8 s on 16 vCPUs (AMD EPYC)."]}}